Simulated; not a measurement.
{"formula": "NiS", "space_group": "R3m", "property": "relaxed structure and ground state", "method": {"name": "PBEsol", "program": "VASP 6.6.1", "in_general": "The crystal is relaxed with density functional theory in VASP, a plane-wave PAW code, using PBEsol, a GGA functional, with spin. DFT starts from a learned potential's guess (PET-MAD or PET-OMat) where that lies near the starting structure, and from the starting structure too where the guess goes far. A few collinear magnetic orders are tried wherever a moment survives, and the relaxation keeps the starting symmetry unless such an order lowers it. All this is at 0 K, for perfectly ordered crystals, without zero-point energy, spin–orbit coupling, a Hubbard U or long-range dispersion forces. VASP gives the energies, forces and stresses, and our own optimiser moves the atoms and the cell, with the stress corrected for the finite cutoff."}, "values": {"volume_Å3_per_atom": 13.22, "density_g_per_cm3": 5.7, "formation_energy_eV_per_atom": -0.463, "band_gap_eV": 0.0, "magnetic_order": "none"}, "structure": {"cell": {"a": 9.416, "c": 3.098}, "sites": [["Ni", "9b", 0.0881, 0.9119, 0], ["S", "9b", 0.221, 0.779, 0.1449]], "relaxed_in": "PBEsol", "starting_structure": "a measured one from the Crystallography Open Database", "before_relaxation": {"space_group": "R3m", "cell": {"a": 9.607, "c": 3.143}, "sites": [["Ni", "9b", 0.0877, 0.9123, 0], ["S", "9b", 0.2211, 0.7789, 0.1421]]}}, "measured": ["Measured at an unlisted temperature: a = 9.607 Å and c = 3.143 Å (Grice and Ferguson, The Canadian Mineralogist 12, 248, 1974; COD 9004078). The relaxed volume is 5.3% smaller. In the measured cell, the relaxed fractional coordinates put every atom within 0.01 Å of its measured place."], "notes_on_the_results": {"notes": ["Relaxed NiS: space group R3m, 6 atoms in the primitive cell, 13.22 Å³ per atom, 5.70 g/cm³", "Neighbours: Ni has 5 S (1 at 2.21, 2 at 2.23 and 2 at 2.32 Å) and 2 Ni at 2.49 Å. S has 5 Ni (1 at 2.21, 2 at 2.23 and 2 at 2.32 Å).", "Formation energy: −0.463 eV per atom, from ferromagnetic fcc Ni (space group Fm-3m) and orthorhombic S₈ (space group Fddd).", "Magnetism: no moments. No lower state came from starting with parallel or opposed spins.", "Band gap (PBEsol): none, so it is a metal. The density of states at the Fermi level, averaged over about 0.1 eV, is 0.48 per eV per atom."]}, "run_times": {"this_calculation": ["VASP, PBEsol single point, 10 runs: from 18 s (6 atoms, 360 k-points, light settings) to 3.2 min (12 atoms, 180 k-points, spin-polarised, light settings) on 16 vCPUs, summing to 15 min.", "The learned potential PET-OMat, finite-difference Hessian to precondition DFT's relaxation (6 atoms): 10 s on 4 vCPUs (AMD EPYC).", "VASP, PBEsol relaxation (6 atoms, 250 k-points, 4 steps): 72 s on 16 vCPUs (Intel Xeon).", "VASP, PBEsol single point with band energies (6 atoms, 686 k-points, bands at 184 k-points): 76 s on 16 vCPUs (AMD EPYC).", "Together these used 4.6 vCPU-hours."]}}